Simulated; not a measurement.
{"formula": "K2Ni3F8", "space_group": "C2/m", "property": "electric field gradients and quadrupole couplings", "method": {"name": "r²SCAN+U (U = 2.4 eV on Ni)", "program": "our DFT code", "known_error": "In our tests on 74 crystals, none a known magnet or with a U, 83 quadrupole couplings lay typically 10% from the measured ones, but small ones can be far off, and in four salts with nearly degenerate d orbitals Fe's Mössbauer splittings were mostly 1.6 to 3 times too large."}, "notes": ["The gradients are for atoms at rest. Vzz is the tensor's principal value of largest size. A coupling is the size of eQVzz/h, for the isotope's tabulated quadrupole moment Q (Stone, IAEA, INDC(NDS)-0833, 2021). A site's number counts its element's sites in the structure's order.", "The gradients are those of the magnetic state, whose order, uneven filling of the orbitals or slight distortion can give a site a gradient or an asymmetry that the structure's symmetry forbids. Where it makes a site's atoms differ, the largest is given. An NQR line leaves out the hyperfine field of that order, which would split it.", "The remaining notes are on the crystal's structure and ground state.", "In our tests on five chlorides and bromides, the gap in r²SCAN with a U was up to 1.5 eV too narrow. We have tested no fluoride, whose gap may be several eV too narrow.", "r²SCAN+U can choose the wrong magnetic order, or give one to a crystal that really has none."], "caution": "Some of these results are doubtful; see the notes after them.", "structure": {"cell": {"a": 12.379, "b": 6.194, "c": 5.303, "beta": 108.67}, "sites": [["K", "4i", 0.2735, 0, 0.829], ["Ni", "2a", 0, 0, 0], ["Ni", "4h", 0, 0.2564, 0.5], ["F", "4i", 0.0895, 0, 0.4016], ["F", "4i", 0.4017, 0, 0.54], ["F", "8j", 0.0913, 0.2206, 0.8832]], "relaxed_in": "r²SCAN+U (U = 2.4 eV on Ni)", "starting_structure": "a calculated one from the Alexandria database"}, "values": {"sites": {"K": {"Vzz_1e21_V_per_m2": -2.9, "asymmetry": 0.39, "Vzz_axis": "at 53° to its shortest bond (to F)", "isotope": "39K", "quadrupole_coupling_size_MHz": 4.23, "highest_NQR_line_MHz": 2.17}, "Ni1": {"Vzz_1e21_V_per_m2": 4.07, "asymmetry": 0.08, "isotope": "61Ni", "quadrupole_coupling_size_MHz": 15.9, "highest_NQR_line_MHz": 7.98}, "Ni2": {"Vzz_1e21_V_per_m2": -2.32, "asymmetry": 0.41, "isotope": "61Ni", "quadrupole_coupling_size_MHz": 9.07, "highest_NQR_line_MHz": 4.66}, "F1": {"Vzz_1e21_V_per_m2": -3.12, "asymmetry": 0.11}, "F2": {"Vzz_1e21_V_per_m2": -6.92, "asymmetry": 0.75}, "F3": {"Vzz_1e21_V_per_m2": -6.64, "asymmetry": 0.67}}}, "ground_state": {"method": "r²SCAN+U", "program": "our DFT code", "energy_above_hull_meV_per_atom": 59, "magnetic_order": "ferromagnetic", "kind_of_order_is_decided_in_this_method": false}, "notes_on_the_results": {"notes": ["The gradient at Ni1 and Ni2 is less sure than the known error says. In our repeats of gradients over 0.3 × 10²¹ V/m² that passed our other checks, our DFT code's and VASP's sizes differed by over a quarter at 17 of 48 sites of Ni and 12 of 44 of Ir, against 4% of all others.", "The remaining notes are on the crystal's structure and ground state.", "The magnetic order is undecided, since the lowest states are too close to rank with confidence."]}, "run_times": {"this_property": ["Our DFT code, r²SCAN+U single point with electric field gradients (13 atoms, 192 k-points, spin-polarised): 33 s on 16 vCPUs (Intel Xeon)."]}}